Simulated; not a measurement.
{"formula": "TlEuBr3", "space_group": "Cmcm", "property": "effective masses", "method": {"name": "r²SCAN+rVV10 without spin–orbit coupling or phonons, as the bare bands' conductivity masses, averaged over each edge's carriers at 300 K", "program": "The DFT code and BoltzTraP2 26.3.1", "known_error": "We have no test on magnets or on bands as narrow as its holes', whose masses depend strongly on the functional, and whose real carriers often hop as small polarons."}, "notes": ["A carrier's mass is the harmonic mean over directions.", "The distance to the next band is the least at one k-point, among the states within 0.1 eV of the edge.", "A density-of-states mass is that of one band with both spins which would hold as many carriers.", "The moments are held in their order, which a real crystal may have lost at 300 K. Another order, even of nearly the same energy, can halve or double a heavy mass.", "Values are capped at 50 mₑ. A heavier mass is only rough, and the interpolation's noise can make it far too light.", "r²SCAN+rVV10 puts europium's filled 4f states too high, so the holes here may be theirs where a real crystal's aren't.", "Coordinates of k are in the reciprocal axes of the conventional cell.", "The remaining notes are on the crystal's structure and ground state.", "r²SCAN can make the volume of a compound of divalent Eu 5% too small.", "r²SCAN puts europium's filled 4f states too high, so the real gap may be much wider than r²SCAN's.", "The ground state's two gaps alone don't show whether spin–orbit coupling has inverted the bands.", "With spin–orbit coupling a gap in r²SCAN+rVV10 is usually too narrow, unless the bands are inverted, so it needn't be nearer the real one than the gap without.", "r²SCAN+rVV10 can choose the wrong magnetic order, or give one to a crystal that really has none."], "caution": "Some of these results are doubtful; see the notes after them.", "values": {"electron_mass_mₑ": 0.48, "electron_masses_by_direction_mₑ": {"along a": 0.37, "along b": 0.52, "along c": 0.6}, "electron_density_of_states_mass_mₑ": 0.3, "effective_density_of_conduction_states_at_300_K_per_cm3": 4e+18, "conduction_bottom_at": "zone-boundary point k = (0, 1, 0)", "distance_to_the_next_conduction_band_of_its_spin_eV": 0.57, "distance_to_the_conduction_bottom_of_the_other_spin_eV": 0.2, "hole_mass_mₑ": 30, "hole_masses_by_direction_mₑ": {"along a": 18, "along c": 22, "along b": "over 50"}, "hole_density_of_states_mass_mₑ": 25, "effective_density_of_valence_states_at_300_K_per_cm3": 3.2e+21, "valence_top_at": "Γ", "distance_to_the_next_valence_band_of_its_spin_eV": 0.0, "distance_to_the_valence_top_of_the_other_spin_eV": "over 3"}, "structure": {"cell": {"a": 4.388, "b": 13.955, "c": 11.072}, "sites": [["Tl", "4c", 0, 0.2509, 0.25], ["Eu", "4a", 0, 0, 0], ["Br", "4c", 0, 0.9233, 0.25], ["Br", "8f", 0, 0.359, 0.5549]], "relaxed_in": "r²SCAN+rVV10", "starting_structure": "a calculated one, made by putting other elements into a structure from the Materials Project or the Crystallography Open Database and relaxing it with the learned potential PET-OMat"}, "ground_state": {"method": "r²SCAN+rVV10", "program": "dft", "energy_above_hull_meV_per_atom": 32, "magnetic_order": "ferromagnetic", "kind_of_order_is_decided_in_this_method": false}, "notes_on_the_results": {"notes": ["Spin–orbit coupling, which is left out, takes much of r²SCAN+rVV10's gap, so the real masses may be far from these, and even several times lighter.", "The valence band comes within 0.02 eV of its top at the zone-boundary point k = (0, 1, 0) too.", "Holes, whose edge lies at Γ: 18.5 mₑ along a, 21.8 along c and 790 along b, with a harmonic mean of 29.6. Their band comes within 0.02 eV of that edge at the zone-boundary point k = (0, 1, 0), where the gap counts as direct. Their density-of-states mass, that of one band with both spins which would hold as many carriers as all their valleys do, is 25.2 mₑ. Two bands of one spin meet at the edge, to within 5 meV. The other spin's edge lies about 3.15 eV lower.", "The gap of these bands, 0.64 eV, is well under HSE06's, 2.62, so their edges may be other states than the real ones, or have other shapes.", "The remaining notes are on the crystal's structure and ground state.", "The magnetic order is undecided, since the lowest states are too close to rank with confidence.", "The gap depends on the order: in r²SCAN+rVV10 and on the same k-points, another state, with opposed spins and no net moment, has a gap that is 0.09 eV wider."]}, "run_times": {"this_property": ["r²SCAN+rVV10 single point with band energies, 6 runs (10 atoms, 160 k-points, spin-polarised): from 12 s (bands at 42 k-points) to 54 s (bands at 176 k-points) on 16 vCPUs, summing to 3.5 min.", "BoltzTraP2, band interpolation and Boltzmann transport (10 atoms, 17 bands, 329 irreducible k-points): 13 s on 4 vCPUs (AMD EPYC).", "Together these used 57 vCPU-minutes."]}}